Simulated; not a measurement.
{"formula": "RbCa2NpBr8", "space_group": "P2/m", "property": "electric field gradients and quadrupole couplings", "method": {"name": "r²SCAN+U (U = 1 eV on Np)", "program": "dft", "known_error": "In our tests on 74 crystals, none a known magnet or with a U, 83 quadrupole couplings lay typically 10% from the measured ones, but small ones can be far off, and in four salts with nearly degenerate d orbitals Fe's Mössbauer splittings were mostly 1.6 to 3 times too large."}, "notes": ["The gradients are for atoms at rest. Vzz is the tensor's principal value of largest size. A coupling is the size of eQVzz/h, for the isotope's tabulated quadrupole moment Q (Stone, IAEA, INDC(NDS)-0833, 2021). A site's number counts its element's sites in the structure's order.", "Spin–orbit coupling is left out, which can move the gradients at and beside Np. In our tests it moved some heavy elements' by next to nothing, and Bi's in Bi₂Se₃ by over half.", "The gradients are those of the magnetic state, whose order, uneven filling of the orbitals or slight distortion can give a site a gradient or an asymmetry that the structure's symmetry forbids. Where it makes a site's atoms differ, the largest is given. An NQR line leaves out the hyperfine field of that order, which would split it.", "The remaining notes are on the crystal's structure and ground state.", "The ground state's moments on neptunium are the spins alone, without the orbital moments that spin–orbit coupling brings. The real moments on neptunium, and their order, may be quite different, or they may vanish.", "With spin–orbit coupling a gap in r²SCAN+U is usually too narrow, so it needn't be nearer the real one than the gap without.", "r²SCAN+U can choose the wrong magnetic order, or give one to a crystal that really has none."], "caution": "Some of these results are doubtful; see the notes after them.", "structure": {"cell": {"a": 6.842, "b": 9.098, "c": 7.062, "beta": 90.51}, "sites": [["Rb", "1a", 0, 0, 0], ["Ca", "2l", 0.5, 0.2452, 0.5], ["Np", "1b", 0, 0.5, 0], ["Br", "2m", 0.2699, 0, 0.6218], ["Br", "2n", 0.2625, 0.5, 0.6632], ["Br", "4o", 0.2577, 0.2821, 0.1635]], "relaxed_in": "r²SCAN+U (U = 1 eV on Np)", "starting_structure": "a calculated one from the Alexandria database"}, "values": {"sites": {"Rb": {"Vzz_1e21_V_per_m2": -1.62, "asymmetry": 0.8, "isotope": "87Rb", "quadrupole_coupling_size_MHz": 5.24, "highest_NQR_line_MHz": 2.89}, "Ca": {"Vzz_1e21_V_per_m2": 1.05, "asymmetry": 0.62, "isotope": "43Ca", "quadrupole_coupling_size_MHz": 1.04, "highest_NQR_line_MHz": 0.213}, "Np": {"Vzz_1e21_V_per_m2": null}, "Br1": {"Vzz_1e21_V_per_m2": 8.81, "asymmetry": 0.51, "Vzz_axis": "along b", "isotope": "79Br", "quadrupole_coupling_size_MHz": 65.8, "highest_NQR_line_MHz": 34.3}, "Br2": {"Vzz_1e21_V_per_m2": -13.7, "asymmetry": 0.67, "Vzz_axis": "at 83° to its shortest bond (to Np)", "isotope": "79Br", "quadrupole_coupling_size_MHz": 102, "highest_NQR_line_MHz": 54.6}, "Br3": {"Vzz_1e21_V_per_m2": 12.3, "asymmetry": 0.33, "Vzz_axis": "at 19° to its shortest bond (to Np)", "isotope": "79Br", "quadrupole_coupling_size_MHz": 91.7, "highest_NQR_line_MHz": 46.7}}}, "ground_state": {"method": "r²SCAN+U", "program": "dft", "energy_above_hull_meV_per_atom": 64, "magnetic_order": "ferromagnetic", "kind_of_order_is_decided_in_this_method": false}, "notes_on_the_results": {"notes": ["In 10²¹ V/m², Vzz comes out as −19.9 (asymmetry 0.64) at Np. That isn't given as a value, since the f shell may be partly filled, and this calculation can't be relied on for which of its orbitals are filled.", "By Löwdin's projections, Br1's p orbital along the axis of Vzz holds 1.82 electrons, and the two across it 1.88 each on average; Br2's p orbital along the axis of Vzz holds 1.89 electrons, and the two across it 1.79 each on average; Br3's p orbital along the axis of Vzz holds 1.75 electrons, and the two across it 1.87 each on average. These counts move charge from anions to cations, so they compare only between sites with like neighbours, and to about 0.03 electron. In our tests an imbalance of under 0.2 electron followed the gradient poorly.", "Where the asymmetry is near 1, Vzz's sign and axis say little.", "The remaining notes are on the crystal's structure and ground state.", "The magnetic order is undecided, since the lowest states are too close to rank with confidence.", "The electrons with a U may settle in several states, and this is the lowest that a search found in this cell."]}, "run_times": {"this_property": ["r²SCAN+U single point with electric field gradients (12 atoms, 96 k-points, spin-polarised): 32 s on 16 vCPUs (Intel Xeon).", "r²SCAN+U single point (12 atoms, 96 k-points, spin-polarised): 41 s on 16 vCPUs (Intel Xeon).", "Together these used 19 vCPU-minutes."]}}